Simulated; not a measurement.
{"material": "amorphous SiO₂/largely crystalline HfO₂ with an oxide layer of 50% Sm and 50% V", "family": "dipole layers between amorphous silica and largely crystalline hafnia", "design": {"dopant": "Sm", "codopant": "V", "share": 50}, "added_cations_1e14_per_cm2": {"Sm": 3.63, "V": 3.63}, "method": "Learned potentials made this structure. NEP89 quenched the two films, and PET-MAD relaxed them, and then, with every mass set to 25 u, melted the middle of the stack at 5000 K, held it at 3200 K for 4.5 ps, cooled it to 1400 K in 9 ps and then to 100 K, and relaxed it. r²SCAN in our DFT code at 500 eV (PAW, Γ point, dipole correction) then relaxed it for up to 12 steps, towards 0.12 eV/Å. Atoms tagged 0 stayed where the potentials put them, and those tagged 2 moved as one body. The undoped stacks' and crystalline oxides' values were calculated beforehand in our DFT code, with the same PAW files. A threshold shift is the vacuum step of a blank, which is the same stack with a layer of HfO₂, less this stack's. The learned potential is poor for open 4f shells, so it melted Y in place of Sm, and only the DFT relaxation tells the two apart. There Sm is trivalent, with its 4f electrons held in the core, so their levels are left out of the gap.", "check_against_measurements": "This method missed its check: for six elements, differences between mean shifts were 0.32 V off, where 0.25 was allowed and predicting no change gives 0.44. That supports a large change's direction, and not its size. The other quantities are unchecked. No measured shift was compared for Sm. No measured shift was compared for V.", "limits": "There is no silicon channel, gate metal or fixed charge, and the layer was put at the interface by hand. The potentials have no explicit long-range electrostatics. PET-MAD's energies favour large dipoles more than r²SCAN's do, so it probably exaggerates differences between layers. The slab's free faces can set its gap. The melt's height is fixed by an assumed volume for each oxide, which the added thickness mostly repeats.", "note": "This is one small glass. Its step scatters from glass to glass by 0.6 to 1.2 V, depending on the layer, so only the mean of many is a prediction. A state's shares are as our DFT code divides it among the atoms, and another division would give other shares.", "caution": "Some of these results are doubtful; see the notes after them.", "zero_of_the_shifts": "The blank only adds HfO₂ to HfO₂, which should shift nothing, yet its vacuum step lies 0.26 ± 0.05 V from that of the stack with no layer, for an unknown cause. So the zero of these shifts is unsure by about that much, and those from the blank were mostly more negative than the measured ones. This layer's mean shift is negative from the blank and positive from the stack with no layer, so the calculation doesn't show which way it moves a threshold.", "threshold_shift_of_all_cells_V": {"mean": -0.241, "standard_error": 0.066, "cells": 127, "mean_from_the_stack_with_no_layer": 0.026}, "r2SCAN": {"vacuum_step_hafnia_less_silica_eV": -0.7, "slab_gap_eV": 1.856, "highest_filled_state_shares": {"O": 0.95, "Si": 0.0, "Hf": 0.05, "V": 0.0, "Sm": 0.0}, "lowest_empty_state_shares": {"O": 0.23, "Si": 0.0, "Hf": 0.03, "V": 0.74, "Sm": 0.0}, "threshold_shift_V": -0.718, "largest_force_left_eV_per_angstrom": 0.1, "dopants": {"Sm": {"effective_coordination_number": 4.82, "oxygen_bond_angstrom": 2.303, "share_of_its_oxygens_on_Si": 0.6, "share_of_its_oxygens_on_Hf": 0.35}, "V": {"effective_coordination_number": 4.0, "oxygen_bond_angstrom": 1.731, "share_of_its_oxygens_on_Si": 0.24, "share_of_its_oxygens_on_Hf": 0.59}}, "Si_O_Si_bridges": 41, "oxygens_on_one_Si": 14, "O_O_bonds": 0}, "structure_from_the_learned_potentials": {"cell_angstrom": [10.5, 10.5, 30.0], "elements": "O O O O O O Si O O O O O Si Si O O Si O O Si O O Si Si O O O Si O Si Si O O O O O Si O O O Si O O Si Si Si O Si Si Si Si Si O O Si Si O O O O O Si O O Si O O O O O O O Hf O Hf Hf O Hf Hf Hf O Hf O O O O O O O Hf Hf O Hf Hf O O O O Hf O O O Hf O O O O Hf O O O O O Hf O O O Hf Hf Hf O Hf O O O Hf Hf O O O O O O O O O O Hf Hf O O O Hf O O V O Sm O O O Sm V O O O O V Sm O O V O O O Sm O O", "tags": "110111010000111101000011111101010110011010100010111110011111100110000001211121212222122121212111212211212112111221112111122221221122122221211122111111111111111111111111", "positions_angstrom": [[8.47, 4.101, 11.299], [3.141, 9.402, 12.458], [5.738, 10.232, 6.44], [6.53, 4.893, 13.406], [3.99, 4.453, 13.091], [4.303, 0.778, 10.994], [6.43, 6.566, 7.668], [10.076, 6.115, 11.684], [1.25, 0.537, 7.553], [0.655, 1.933, 5.433], [3.642, 8.702, 6.878], [6.142, 5.999, 9.19], [0.864, 7.529, 15.738], [5.268, 6.989, 10.136], [10.054, 1.347, 9.254], [4.929, 3.878, 16.839], [0.728, 7.141, 8.069], [2.296, 1.916, 9.541], [9.621, 7.134, 5.523], [8.644, 1.46, 8.408], [10.139, 5.967, 7.827], [3.02, 0.403, 5.76], [5.39, 4.751, 12.302], [8.272, 0.717, 12.651], [7.252, 8.905, 18.774], [7.276, 1.819, 12.019], [0.643, 8.672, 11.792], [9.76, 4.584, 12.147], [0.461, 9.756, 5.328], [6.923, 8.753, 11.969], [0.999, 1.764, 8.59], [4.956, 6.211, 11.538], [2.16, 6.698, 7.417], [0.804, 7.336, 9.636], [5.88, 3.746, 11.09], [4.944, 6.432, 6.954], [1.363, 0.512, 5.937], [7.684, 2.395, 9.414], [8.086, 9.889, 11.731], [7.773, 0.113, 8.181], [3.292, 0.627, 9.701], [8.379, 9.39, 6.011], [7.729, 6.017, 16.809], [7.14, 9.61, 7.068], [4.124, 10.233, 6.818], [3.674, 7.267, 7.589], [9.708, 1.434, 12.784], [10.28, 2.947, 6.418], [0.785, 7.098, 11.218], [4.482, 0.413, 15.308], [1.751, 9.806, 11.592], [7.337, 3.015, 10.9], [1.358, 2.674, 13.98], [0.056, 8.493, 7.474], [9.87, 8.713, 6.021], [4.412, 10.492, 12.413], [10.177, 1.136, 15.531], [9.724, 7.627, 15.74], [9.957, 1.711, 18.923], [4.18, 9.338, 15.492], [0.434, 3.484, 11.757], [9.252, 5.818, 6.47], [8.962, 2.128, 6.956], [6.152, 8.288, 10.584], [0.666, 2.116, 12.619], [9.746, 4.379, 5.827], [3.961, 7.389, 9.184], [6.796, 8.162, 7.732], [7.65, 5.815, 6.876], [4.055, 0.388, 8.311], [0.745, 3.134, 7.733], [2.298, 9.884, 10.064], [5.17, 6.644, 23.142], [2.367, 3.257, 18.938], [7.1, 7.823, 20.474], [6.144, 2.292, 17.351], [5.169, 2.76, 24.616], [5.339, 5.232, 18.403], [3.42, 4.056, 24.246], [1.471, 4.992, 18.076], [1.67, 2.76, 24.618], [6.921, 9.307, 24.243], [10.42, 0.277, 22.857], [6.92, 2.806, 22.661], [8.596, 1.486, 21.026], [5.172, 8.012, 24.613], [5.17, 10.452, 24.668], [1.688, 1.879, 21.023], [3.418, 2.805, 22.661], [8.248, 7.916, 17.209], [3.42, 9.306, 24.243], [8.74, 9.214, 20.758], [6.918, 4.056, 24.245], [8.7, 5.151, 18.771], [5.15, 7.206, 20.927], [10.009, 4.495, 17.348], [3.42, 0.278, 22.854], [5.198, 1.547, 21.061], [8.668, 6.642, 23.143], [10.423, 8.057, 22.657], [0.21, 9.578, 19.303], [6.89, 6.186, 19.29], [10.42, 9.304, 24.244], [6.988, 1.332, 18.961], [3.421, 5.529, 22.856], [4.255, 1.708, 18.454], [3.15, 9.166, 19.215], [1.67, 6.642, 23.141], [8.034, 2.34, 16.246], [8.715, 6.679, 21.056], [5.692, 9.585, 12.716], [8.67, 8.011, 24.614], [8.67, 10.453, 24.672], [6.89, 2.782, 20.457], [1.413, 7.45, 18.791], [1.818, 0.711, 17.983], [10.421, 2.804, 22.663], [8.685, 0.185, 19.326], [10.285, 7.832, 20.467], [3.587, 2.568, 20.529], [1.383, 8.859, 16.659], [5.171, 1.393, 23.143], [3.421, 8.055, 22.659], [1.67, 5.202, 24.669], [5.17, 5.202, 24.67], [10.356, 2.828, 20.468], [1.67, 1.392, 23.145], [8.671, 2.761, 24.618], [3.378, 5.779, 18.978], [0.267, 4.727, 19.696], [8.666, 5.202, 24.672], [6.918, 5.528, 22.856], [1.591, 6.958, 21.11], [6.924, 8.057, 22.658], [1.67, 8.01, 24.612], [6.922, 0.28, 22.855], [1.671, 10.452, 24.671], [3.297, 7.404, 20.205], [10.419, 4.056, 24.247], [6.82, 8.239, 15.683], [5.055, 3.963, 20.095], [9.409, 7.115, 18.677], [8.672, 1.394, 23.146], [10.418, 5.528, 22.858], [4.302, 0.962, 13.735], [2.726, 1.998, 17.64], [1.903, 3.464, 16.566], [10.25, 3.372, 15.561], [7.002, 3.823, 18.44], [9.498, 4.623, 13.784], [5.002, 7.177, 17.472], [3.307, 7.133, 13.223], [8.608, 0.758, 15.781], [7.45, 7.589, 12.883], [7.95, 0.29, 14.205], [1.438, 6.186, 16.459], [8.65, 10.129, 17.102], [1.61, 9.097, 18.361], [3.3, 3.349, 14.774], [3.385, 1.44, 15.951], [1.592, 7.608, 14.33], [5.177, 7.885, 15.957], [1.506, 0.847, 12.04], [8.531, 3.954, 20.457], [2.167, 6.482, 11.66], [7.819, 6.199, 14.428], [5.869, 0.833, 15.978], [4.803, 6.696, 14.863]]}, "structure_after_r2SCAN": {"cell_angstrom": [10.5, 10.5, 30.0], "elements": "O O O O O O Si O O O O O Si Si O O Si O O Si O O Si Si O O O Si O Si Si O O O O O Si O O O Si O O Si Si Si O Si Si Si Si Si O O Si Si O O O O O Si O O Si O O O O O O O Hf O Hf Hf O Hf Hf Hf O Hf O O O O O O O Hf Hf O Hf Hf O O O O Hf O O O Hf O O O O Hf O O O O O Hf O O O Hf Hf Hf O Hf O O O Hf Hf O O O O O O O O O O Hf Hf O O O Hf O O V O Sm O O O Sm V O O O O V Sm O O V O O O Sm O O", "tags": "110111010000111101000011111101010110011010100010111110011111100110000001211121212222122121212111212211212112111221112111122221221122122221211122111111111111111111111111", "positions_angstrom": [[8.36, 4.066, 11.235], [3.04, 9.359, 12.411], [5.738, 10.232, 6.44], [6.378, 4.669, 13.33], [3.844, 4.334, 12.948], [4.256, 0.716, 10.986], [6.43, 6.566, 7.668], [10.017, 6.027, 11.62], [1.25, 0.537, 7.553], [0.655, 1.933, 5.433], [3.642, 8.702, 6.878], [6.142, 5.999, 9.19], [0.743, 7.257, 15.747], [5.245, 6.954, 10.129], [10.052, 1.347, 9.251], [4.723, 3.632, 16.83], [0.728, 7.141, 8.069], [2.288, 1.897, 9.548], [9.621, 7.134, 5.523], [8.644, 1.46, 8.408], [10.139, 5.967, 7.827], [3.02, 0.403, 5.76], [5.254, 4.626, 12.2], [8.152, 0.661, 12.623], [7.062, 8.615, 18.766], [7.178, 1.762, 11.955], [0.595, 8.578, 11.776], [9.671, 4.501, 12.07], [0.461, 9.756, 5.328], [6.857, 8.698, 11.941], [0.999, 1.764, 8.59], [4.921, 6.14, 11.502], [2.16, 6.698, 7.417], [0.78, 7.315, 9.63], [5.767, 3.662, 10.963], [4.944, 6.432, 6.954], [1.363, 0.512, 5.937], [7.65, 2.378, 9.368], [8.02, 9.83, 11.7], [7.773, 0.113, 8.181], [3.257, 0.589, 9.687], [8.379, 9.39, 6.011], [7.553, 5.784, 16.808], [7.14, 9.61, 7.068], [4.124, 10.233, 6.818], [3.674, 7.267, 7.589], [9.577, 1.393, 12.811], [10.28, 2.947, 6.418], [0.739, 7.008, 11.195], [4.301, 0.176, 15.277], [1.663, 9.737, 11.527], [7.243, 2.965, 10.841], [1.249, 2.544, 13.937], [0.056, 8.493, 7.474], [9.87, 8.713, 6.021], [4.333, 10.408, 12.387], [9.978, 0.866, 15.517], [9.61, 7.395, 15.796], [9.704, 1.418, 18.895], [4.039, 9.069, 15.343], [0.326, 3.384, 11.688], [9.252, 5.818, 6.47], [8.962, 2.128, 6.956], [6.111, 8.262, 10.546], [0.55, 2.031, 12.572], [9.746, 4.379, 5.827], [3.961, 7.389, 9.184], [6.796, 8.162, 7.732], [7.65, 5.815, 6.876], [4.055, 0.388, 8.311], [0.745, 3.134, 7.733], [2.253, 9.841, 10.014], [4.911, 6.292, 23.118], [2.146, 2.951, 18.937], [6.855, 7.525, 20.463], [5.941, 2.025, 17.351], [4.91, 2.408, 24.592], [5.099, 4.958, 18.444], [3.161, 3.704, 24.222], [1.268, 4.706, 18.098], [1.411, 2.408, 24.594], [6.662, 8.955, 24.219], [10.161, -0.075, 22.833], [6.661, 2.454, 22.637], [8.348, 1.156, 21.005], [4.913, 7.66, 24.589], [4.911, 10.1, 24.644], [1.442, 1.531, 20.996], [3.159, 2.453, 22.637], [8.111, 7.648, 17.227], [3.161, 8.954, 24.219], [8.498, 8.913, 20.768], [6.659, 3.704, 24.222], [8.488, 4.851, 18.794], [4.903, 6.872, 20.893], [9.818, 4.283, 17.357], [3.161, -0.074, 22.83], [4.952, 1.204, 21.032], [8.409, 6.29, 23.12], [10.164, 7.705, 22.633], [-0.06, 9.285, 19.239], [6.672, 5.9, 19.272], [10.161, 8.952, 24.22], [6.762, 1.05, 18.937], [3.162, 5.177, 22.832], [4.057, 1.434, 18.4], [2.89, 8.923, 19.3], [1.41, 6.29, 23.117], [7.828, 2.096, 16.247], [8.47, 6.368, 21.028], [5.596, 9.481, 12.681], [8.411, 7.659, 24.59], [8.41, 10.101, 24.648], [6.648, 2.468, 20.455], [1.204, 7.163, 18.772], [1.61, 0.424, 17.94], [10.162, 2.452, 22.64], [8.448, -0.118, 19.311], [10.04, 7.552, 20.465], [3.347, 2.228, 20.512], [1.33, 8.565, 16.657], [4.912, 1.041, 23.119], [3.162, 7.703, 22.635], [1.411, 4.85, 24.645], [4.91, 4.85, 24.646], [10.119, 2.501, 20.456], [1.411, 1.04, 23.121], [8.412, 2.409, 24.594], [3.152, 5.491, 18.991], [0.045, 4.394, 19.705], [8.407, 4.85, 24.648], [6.66, 5.176, 22.832], [1.333, 6.626, 21.09], [6.664, 7.705, 22.634], [1.41, 7.658, 24.588], [6.663, -0.072, 22.831], [1.412, 10.1, 24.647], [3.039, 7.128, 20.227], [10.16, 3.704, 24.223], [6.643, 8.019, 15.73], [4.822, 3.64, 20.101], [9.212, 6.809, 18.7], [8.413, 1.042, 23.122], [10.159, 5.176, 22.834], [4.205, 0.833, 13.732], [2.513, 1.724, 17.61], [1.716, 3.198, 16.581], [10.055, 3.169, 15.502], [6.772, 3.552, 18.444], [9.387, 4.506, 13.693], [4.785, 6.957, 17.519], [3.252, 7.074, 13.235], [8.404, 0.523, 15.767], [7.35, 7.507, 12.835], [7.76, 0.197, 14.144], [1.304, 5.893, 16.44], [8.424, 9.866, 17.063], [1.398, 8.82, 18.372], [3.262, 3.24, 14.784], [3.179, 1.17, 15.918], [1.407, 7.349, 14.308], [5.012, 7.636, 15.998], [1.35, 0.762, 11.957], [8.295, 3.629, 20.461], [2.117, 6.367, 11.606], [7.681, 6.034, 14.396], [5.679, 0.561, 15.983], [4.704, 6.4, 14.931]]}, "notes_on_the_results": {"known_limit": "Where our DFT code holds a lanthanide's 4f shell in the core, it uses pslibrary's PAW files with an added f projector. That projector was set by agreement with VASP, so a repeat in VASP isn't wholly independent. "}, "run_times": ["melt and quench of 2 cells with the learned potential PET-MAD, 64 runs (168 atoms): 2,203 to 5,305 s each on 4 vCPUs (AMD EPYC, Intel Xeon).", "r²SCAN relaxation in our DFT code, 128 runs (168 atoms): 153 to 782 s each on 16 vCPUs (AMD EPYC, Intel Xeon).", "HSE06 single point in our DFT code, 4 runs (168 atoms): 536 to 917 s each on 16 vCPUs (AMD EPYC)."]}